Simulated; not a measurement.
{"formula": "CuZn", "space_group": "Pm-3m", "property": "sound speeds, the Debye temperature, and rough estimates of the thermal conductivity", "method": {"name": "Christoffel's equation for sound, starting from the crystal as relaxed in LAK", "program": "VASP 6.6.1", "run_in": "LAK", "by_quantity": ["Debye temperature, longitudinal speed of sound, transverse speed of sound: LAK, from the elastic constants"], "in_general": "The elastic constants, from strained cells in the ground state's own method, give the speeds and the Debye temperature. Cahill's model gives the conductivity of a glass, and Slack's formula a rough one for the crystal, with no scattering calculated and the anharmonicity guessed from Poisson's ratio. In our test on 51 measured crystals, with r²SCAN's elastic constants, Slack's was typically off by a factor of 2.6, either way. The ground state's own program gives the stresses. Our own scripts fit the elastic constants to them, and apply the published formulas."}, "structure": {"cell": {"a": 2.978}, "sites": [["Cu", "1a", 0, 0, 0], ["Zn", "1b", 0.5, 0.5, 0.5]], "relaxed_in": "LAK", "starting_structure": "a measured one from the Crystallography Open Database"}, "values": {"longitudinal_sound_speed_of_a_polycrystal_in_km/s": 4.69, "shear_sound_speed_of_a_polycrystal_in_km/s": 2.32, "Debye_mean_of_the_sound_speeds_in_km/s": 2.42, "highest_sound_speed_in_any_direction_in_km/s": 5.5, "lowest_sound_speed_in_any_direction_in_km/s": 1.23, "acoustic_impedance_of_a_polycrystal_in_MRayl": 38.0, "Debye_temperature_from_the_elastic_constants_in_K": 305, "least_lattice_thermal_conductivity_at_300_K_by_Cahill's_model_in_W/(m_K)": 0.84, "lattice_thermal_conductivity_at_300_K_by_Slack's_formula_in_W/(m_K)": null}, "notes_on_the_results": {"notes": ["Sound, from the elastic constants by VASP's LAK: in a polycrystal 4.69 km/s lengthwise and 2.32 in shear, from a bulk modulus of 120 GPa, a shear modulus of 43.6 GPa and a density of 8.11 g/cm³. Its acoustic impedance is 38.0 MRayl.", "The three waves' speeds in km/s are 4.10, 3.41 and 3.41 along a. Over all directions they range from 1.23 to 5.50.", "Debye temperature: 305 K, from a mean speed of 2.42 km/s, which is over the single crystal's directions and weights the slowest waves most.", "Cahill's model gives 0.84 W/(m K) at 300 K for the conductivity that its lattice would have as a glass, which is roughly the least that it could have.", "In LAK it is a metal, whose electrons carry and scatter heat, so Slack's estimate is left out."]}, "run_times": {"this_calculation": ["The learned potential PET-OMat, finite-difference Hessian to precondition DFT's relaxation, 2 runs (2 atoms): 1 s each on 4 vCPUs (Intel Xeon).", "VASP, LAK relaxation in a fixed cell for the elastic constants, 2 runs (2 atoms, 27×27×27 k-mesh, 1 step): 4.3 to 6.2 min each on 16 vCPUs.", "Together these used 2.8 vCPU-hours."]}}